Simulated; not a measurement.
{"reaction": "Cu(guan) → Cu + guan", "what": "Loss of guan from (N,N'-diisopropyl-2-dimethylamidoguanidinato)copper as a radical, in the gas", "ligands": {"guan": "N,N'-diisopropyl-2-dimethylamidoguanidinato"}, "about": "Each species is calculated as one uncharged molecule in vacuum, in its lowest form found, whatever its form in a real solid, liquid or vapour. Molecules are chosen to fill series, and some have never been made.", "series": ["Loss of guan from M(guan) as a radical, in the gas", "Loss of X from CuX as a radical, in the gas"], "method": {"program": "The DFT code, in Gaussian basis sets, with all electrons and scalar relativity (X2C).", "structures": "Shapes, conformers and spins were searched with the learned potential OrbMol-v2. The lowest few of each spin were then relaxed in PBE0-D3(BJ), which also gave the harmonic vibrations. That used x2c-TZVPPall on C and H, and the energies' basis on other atoms.", "energies": "Single points on those structures, each with a search for lower electronic states, in x2c-TZVPPall (quadruple zeta from K on) with added diffuse functions, and with no counterpoise correction. Open shells are unrestricted, and so is a singlet where that lowers it. Each species has the spin that is lowest in ωB97M-V, which is the main method. ωB97M(2) is a double hybrid. Its second-order term can fail badly for a partly filled d shell, above all in the first row.", "CCSD(T)": "On restricted Hartree–Fock orbitals, in x2c-TZVPPall, plus MP2's change on going to x2c-QZVPPall with added diffuse functions. Hf to Hg instead have cc-pwCVTZ-PP and cc-pwCVQZ-PP, with core potentials. The valence is correlated, with any shells just under it, and the rest is frozen. It isn't extrapolated to a complete basis. Where CCSD(T)'s reference wasn't Hartree–Fock's lowest determinant, both runs of MP2 kept that reference, by maximum overlap. ", "thermal_terms": "An ideal gas at 1 bar, of rigid rotors with PBE0-D3(BJ)'s unscaled harmonic vibrations. The entropy of modes under about 100 cm⁻¹ is damped by Grimme's formula. Only one conformer counts, so entropies and free energies of floppy molecules are rough. All the methods share these terms, and the spin–orbit shift.", "charges_and_bond_orders": "Intrinsic charges and spin populations come from the DFT code's own form of intrinsic atomic orbitals, and bond orders are Wiberg–Mayer indices in similar orbitals.", "spin_orbit_coupling": "Only degenerate radicals' first-order lowering is counted, from their PBE0 orbitals, or for a free atom from the DFT code's built-in PBE atom."}, "check_against_measurements": "This reaction counts as unchecked, as the check had too few cases like it. On 30 measured transition metals' bond enthalpies (nearly all to F, Cl or methyl, and none of them to Zr or Hf), ωB97M-V is off by a mean of 18 kJ/mol (4.8%), and passes the marks that were set beforehand.", "check_of_the_search": "Of 139 random reactions that were searched again, with 2.5 times the effort and other random starts, 0 of 263 species and 2 of 32 saddles came out over 4 kJ/mol lower. The largest fall in a barrier was 41 kJ/mol (13%). The reaction enthalpies moved by a mean of 0.1 kJ/mol (0.04%). That leaves out 1 whose repeat hadn't ended.", "doubts": ["Some of these results are doubtful; see the notes after them."], "products_less_reactants": {"enthalpy_at_298_K_kJ_per_mol": {"ωB97M-V": 264.2, "PBE0-D3(BJ)": 241.1, "r²SCAN-D4": 253.7, "ωB97M(2)": 278.7, "CCSD(T)": 289.9}, "agreement": "The 5 values agree on its sign. They span 49 kJ/mol, or 18% of ωB97M-V's.", "its_parts_kJ_per_mol": {"ωB97M-V electronic energy": 268.1, "spin–orbit shift": 0.0, "PBE0-D3(BJ) zero-point energy": -5.9, "heating to 298 K": 2.1}, "PBE0-D3(BJ)_entropy_at_298_K_J_per_mol_K": 139, "ωB97M-V_Gibbs_energy_at_1_bar_kJ_per_mol": {"298 K": 223, "500 K": 194, "700 K": 166}, "D3(BJ)_dispersion's_part_of_PBE0's_value_kJ_per_mol": 14.6}, "the_broken_bond_in_PBE0-D3(BJ)": {"ligand": "guan", "binds": "by 2 of its 2 possible donor atoms", "distances_Å": {"Cu–N": [1.994, 1.997]}, "sum_of_those_bonds'_orders": 0.68, "ligand's_intrinsic_charge_e": -0.62, "ligand's_Bader_charge_e": -0.55, "electronic_energy_to_part_the_unrelaxed_fragments_kJ_per_mol": 313, "their_relaxation_afterwards_kJ_per_mol": {"the rest": 0, "the ligand": -70}}, "ceilings_on_the_rate": {"method": "A rough ceiling, as no path was searched: the equilibrium constant, times the rate at which the two products would rejoin if every collision of hard spheres 5 Å across did so, and at most kT/h. A barrier to rejoining, a change of spin or the need to line up makes the real rate lower, perhaps by powers of ten. It's the forward rate alone, in the high-pressure limit, so a small molecule at a reactor's pressure can be far slower, and a surface far faster. The rates aren't checked against measurements, and an error of 10 kJ/mol changes one 8-fold at 300 °C. The methods share their entropies, whose error can be tenfold too, and isn't in the spread.", "200 °C": {"log10_of_the_rate_per_s": {"ωB97M-V": -12.1, "PBE0-D3(BJ)": -9.6, "r²SCAN-D4": -11.0, "ωB97M(2)": -13.7, "CCSD(T)": -15.0}, "spread_across_methods_in_powers_of_ten": 5.4, "in_ωB97M-V": {"set_by": "the products' parting", "ΔH_kJ_per_mol": 264, "log10_of_the_prefactor_of_exp(−ΔH/RT)_per_s": 17.0}}, "300 °C": {"log10_of_the_rate_per_s": {"ωB97M-V": -7.1, "PBE0-D3(BJ)": -4.9, "r²SCAN-D4": -6.1, "ωB97M(2)": -8.4, "CCSD(T)": -9.4}, "spread_across_methods_in_powers_of_ten": 4.4, "in_ωB97M-V": {"set_by": "the products' parting", "ΔH_kJ_per_mol": 264, "log10_of_the_prefactor_of_exp(−ΔH/RT)_per_s": 17.0}}, "400 °C": {"log10_of_the_rate_per_s": {"ωB97M-V": -3.5, "PBE0-D3(BJ)": -1.7, "r²SCAN-D4": -2.7, "ωB97M(2)": -4.6, "CCSD(T)": -5.5}, "spread_across_methods_in_powers_of_ten": 3.8, "in_ωB97M-V": {"set_by": "the products' parting", "ΔH_kJ_per_mol": 264, "log10_of_the_prefactor_of_exp(−ΔH/RT)_per_s": 17.0}}}, "species": [{"species": "Cu(guan)", "name": "(N,N'-diisopropyl-2-dimethylamidoguanidinato)copper", "formula": "C9H20CuN3", "spin": "singlet", "spins_tried": ["singlet", "triplet"], "starts_relaxed": {"by the learned potential": 38, "by DFT, until clearly higher": 3}, "in_PBE0-D3(BJ)": {"bonds_to_the_centre": [{"ligand": "guan", "count": 1, "binds": "by 2 of its 2 possible donor atoms", "distances_Å": {"Cu–N": [1.994, 1.997]}, "sum_of_those_bonds'_orders": 0.68, "ligand's_intrinsic_charge_e": -0.62}], "angles_degrees": {"N–Cu–N": [69]}, "centre's_charge_e": {"intrinsic": 0.62, "Bader": 0.55}, "dipole_moment_D": 0.66, "highest_filled_level_eV": -5.2, "orbital_gap_eV": 3.71, "zero_point_energy_kJ_per_mol": 758.3, "entropy_at_298_K_J_per_mol_K": 540, "strongest_harmonic_infrared_bands_[cm⁻¹,km/mol]": [[1508, 582], [1565, 246], [3002, 161], [3041, 129], [3116, 133]], "atoms_Å": "Cu 0.000 0.000 0.000; C 0.665 2.971 -1.798; C 0.438 1.737 -2.651; C -0.943 1.773 -3.294; N 0.625 0.573 -1.808; C 0.403 -0.678 -2.227; N 0.630 -1.090 -3.523; C 1.649 -0.499 -4.343; C -0.280 -1.976 -4.198; N -0.054 -1.515 -1.295; C 0.245 -2.930 -1.295; C -1.007 -3.728 -0.970; C 1.349 -3.225 -0.287; H -0.074 3.008 -0.992; H 0.575 3.884 -2.391; H 1.657 2.944 -1.343; H 1.184 1.767 -3.455; H -1.105 0.907 -3.938; H -1.715 1.765 -2.519; H -1.073 2.674 -3.899; H 2.157 -1.286 -4.909; H 2.384 -0.002 -3.715; H 1.250 0.226 -5.066; H -0.706 -1.479 -5.079; H -1.096 -2.242 -3.531; H 0.213 -2.894 -4.537; H 0.614 -3.240 -2.279; H -1.398 -3.420 0.003; H -1.789 -3.552 -1.710; H -0.799 -4.799 -0.932; H 1.591 -4.291 -0.258; H 2.256 -2.670 -0.536; H 1.029 -2.919 0.713"}}, {"species": "Cu", "name": "copper atom", "formula": "Cu", "spin": "doublet", "⟨S²⟩_in_ωB97M-V": 0.75, "in_PBE0-D3(BJ)": {"centre's_intrinsic_spin_population": 1.0, "dipole_moment_D": 0.0, "highest_filled_level_eV": -5.53, "orbital_gap_eV": 2.73, "zero_point_energy_kJ_per_mol": 0.0, "entropy_at_298_K_J_per_mol_K": 166, "atoms_Å": "Cu 0.000 0.000 0.000"}}, {"species": "guan", "name": "the neutral radical of the N,N'-diisopropyl-2-dimethylamidoguanidinato ligand", "formula": "C9H20N3", "smiles": "CC(C)[N]C(=NC(C)C)N(C)C", "spin": "doublet", "⟨S²⟩_in_ωB97M-V": 0.786}], "notes_on_the_results": {"doubts": ["ωB97M-V's reaction energy is 26 kJ/mol below CCSD(T)'s 294 (both electronic), so the main value is unsure.", "The DFT code warned of Cu in CCSD(T) (reference not lowest), so that method's value is less sure.", "The DFT code warned of guan in CCSD(T) (reference not lowest), so that method's value is less sure."]}, "run_times": ["search over shapes, conformers and spins, with the learned potential OrbMol-v2, 2 runs (32 to 33 atoms): 177 to 256 s each on 4 vCPUs (AMD EPYC).", "PBE0-D3(BJ) relaxations and vibrations, in the DFT code, 2 runs (32 to 33 atoms): 231 to 613 s each on 16 vCPUs (AMD EPYC).", "single points in four functionals, with PBE0's charges and bond orders, in the DFT code, 2 runs (32 to 33 atoms): 90 to 573 s each on 16 vCPUs (AMD EPYC).", "PBE0-D3(BJ) relaxations and vibrations, in the DFT code (1 atoms): 16 s on 4 vCPUs (AMD EPYC).", "single points in four functionals, with PBE0's charges and bond orders, in the DFT code (1 atoms): 23 s on 4 vCPUs (AMD EPYC).", "CCSD(T) in a triple-zeta basis, and MP2 in a quadruple-zeta one, in the DFT code, 2 runs (32 to 33 atoms): 74 to 435 s each on one H200.", "CCSD(T) in a triple-zeta basis, and MP2 in a quadruple-zeta one, in the DFT code, 2 runs (1 atoms): 8 to 10 s each on 4 vCPUs (AMD EPYC).", "CCSD(T) in a triple-zeta basis, and MP2 in a quadruple-zeta one, in the DFT code (32 atoms): 495 s on one H100.", "PBE0-D3(BJ) single points of the two unrelaxed fragments, in the DFT code (32 atoms): 24 s on 8 vCPUs (AMD EPYC)."]}